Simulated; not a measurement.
{"formula": "Mn2MoGe", "space_group": "I4/mmm", "property": "altermagnetism and spin splitting", "method": {"name": "r²SCAN", "program": "dft", "known_error": "Its classing of a given order agreed with a second analysis for all 137 antiferromagnets in our tests, so it is as sure as the calculated order and structure."}, "notes": ["These values belong to the calculated collinear order, which may well not be the real one, and another order would have others.", "In the calculated order, spins are opposed in all of the Mn–Mn pairs at 2.64 Å and in none at 3.73 Å. The real crystal's pattern can be another.", "The remaining notes are on the crystal's structure and ground state.", "r²SCAN can give a metal moments that are too large, or that the real one lacks, and can choose the wrong order.", "r²SCAN's large moments on Mn made several metals' volumes over 5% too large in our tests."], "caution": "The crystal's structure or ground state is in some doubt; see the notes after the results.", "structure": {"cell": {"a": 3.727, "c": 8.207}, "sites": [["Mn", "4d", 0, 0.5, 0.25], ["Mo", "2a", 0, 0, 0], ["Ge", "2b", 0, 0, 0.5]], "relaxed_in": "r²SCAN", "starting_structure": "a calculated one from the Alexandria database"}, "values": {"is_altermagnet": false, "largest_spin_moment_within_a_sphere_μB": 3.45}, "ground_state": {"method": "r²SCAN", "program": "dft", "energy_above_hull_meV_per_atom": 109, "magnetic_order": "antiferromagnetic"}, "notes_on_the_results": {"notes": ["It isn't an altermagnet, since a translation takes one spin's atoms to the other's, which makes the two spins' bands the same at every k-point. None of the orders that were searched is one.", "The remaining notes are on the crystal's structure and ground state.", "The crystal's relaxation began in space group Fm-3m with 4 atoms in the primitive cell, and didn't keep that symmetry.", "Against the structure on which the magnetic orders were first compared, the lowest one's relaxation strains the crystal by up to 24.9%."]}}